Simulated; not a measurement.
{"formula": "Y2ScRh5Si2", "space_group": "P4/mbm", "property": "orbital make-up of the electronic states", "method": {"name": "r²SCAN, with Löwdin's projections of the states", "program": "our DFT code", "known_error": "In our tests on 61 crystals, our DFT code and VASP agreed within 0.05 eV on a centre and 1 point on a share nine times in ten, but another choice of orbitals often changes a share by 10 to 60% of itself, and typically moves a centre by 0.1 eV, or by 0.3 for an early metal's d and 0.7 for a metal's p."}, "notes": ["Our DFT code projects the states on free atoms' orbitals, made orthogonal by Löwdin's method, and our own script averages over energy, so counts and shares are approximate.", "A shell's centre is the mean energy of the middle 80% of its filled states, over all its element's atoms, and its marks are the means around their 10% and 90% points. Its count includes its share of the bonds, so a formally empty shell has one too.", "Energies are from the Fermi level, and states are counted down to −12 eV, or −17 for Y 4d, Sc 3d and Si 3p. A shell may have gaps between its marks, so its centre is a mean and needn't be a level. Weight in a distant band can pull a mark far out, and the centre too.", "Densities of states are of both spins, and are converged to about 5%, except beside narrow peaks and in dips. Those at the Fermi level are averaged over about 0.1 eV, so beside a steep edge they take in its tail.", "The rest of the states lies in shells that aren't named, such as most elements' outer s, or in no orbital, as between the atoms. Most metals' empty p shells aren't projected on, so their neighbours' counts and shares take in part of that weight.", "The d shells of Y and Sc are wide enough to take in part of the neighbours' states, so their weight in the filled states and at the Fermi level can be too high."], "structure": {"cell": {"a": 9.845, "c": 3.453}, "sites": [["Y", "4g", 0.1747, 0.6747, 0], ["Sc", "2a", 0, 0, 0], ["Rh", "2c", 0, 0.5, 0.5], ["Rh", "8j", 0.0695, 0.2181, 0.5], ["Si", "4g", 0.377, 0.877, 0]], "relaxed_in": "r²SCAN", "starting_structure": "a calculated one from the Alexandria database"}, "values": {"filled_shells": {"Y 4d": {"electrons_per_atom": 2.0, "centre_eV": -2.95, "lower_mark_eV": -6.5, "upper_mark_eV": -0.7}, "Sc 3d": {"electrons_per_atom": 1.7, "centre_eV": -2.14, "lower_mark_eV": -4.0, "upper_mark_eV": -0.5}, "Rh 4d": {"electrons_per_atom": 8.4, "centre_eV": -2.99, "lower_mark_eV": -5.0, "upper_mark_eV": -1.6}, "Si 3p": {"electrons_per_atom": 2.7, "centre_eV": -4.52, "lower_mark_eV": -6.1, "upper_mark_eV": -1.3}}, "states_at_the_fermi_level_per_eV_per_atom": 0.28, "mean_states_per_eV_per_atom_in_ranges_from_the_fermi_level": {"−1.5 to 0 eV": 0.43, "−0.3 to 0 eV": 0.3, "0 to 0.3 eV": 0.35, "0 to 1.5 eV": 0.64}, "shares_at_the_fermi_level_percent": {"Rh 4d": 42, "Y 4d": 15, "Sc 3d": 11, "Si 3p": 10, "the rest": 21}, "states_at_the_fermi_level_per_eV_per_atom_of_its_element": {"Y 4d": 0.2, "Sc 3d": 0.32, "Rh 4d": 0.23, "Si 3p": 0.14}}, "ground_state": {"method": "r²SCAN", "program": "our DFT code", "energy_above_hull_meV_per_atom": 35, "magnetic_order": "none"}, "notes_on_the_results": {"notes": ["Within 1.5 eV of the Fermi level the density of states, per eV and atom and averaged over about 0.1 eV, is highest (0.98) at +1.20 eV. Within 1.5 eV of the Fermi level it is lowest (0.27) at −0.05 eV."]}, "run_times": {"this_property": ["Our DFT code, r²SCAN single point with density of states (20 atoms, 160 k-points, 931-point k-mesh for the density of states): 99 s on 16 vCPUs (Intel Xeon)."]}}